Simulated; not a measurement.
{"formula": "C12H16I3KMnO15", "space_group": "P1", "property": "surface energy and band edges", "of": {"face": "(0 1 -1)", "terminations": ["H (out of KH), with HOI (out of CHO3I) at 1.10 Å and Mn at 2.58 Å beneath it as cut", "H, with H at 0.24 Å, H at 0.74 Å, HO2 at 0.90 Å, CO2 (out of CHO3I) at 1.38 Å, C at 1.58 Å, C at 1.84 Å, C at 1.97 Å, K (out of KH) at 2.34 Å and H at 2.61 Å beneath it as cut"]}, "method": {"name": "r²SCAN+U+rVV10 (U = 1.7 eV on Mn) on a slab", "program": "dft"}, "notes": ["The cut isn't flat, but goes round some atoms.", "The slab's two sides differ, so its energy and stress are their means, and any pair of numbers is in the order of the terminations.", "With a U, the d or f electrons at a face may have several states, and no other was sought.", "The slab is bare and stoichiometric. A learned potential (PET-OMat) chose its cut.", "The values leave out spin–orbit coupling.", "The remaining notes are on the crystal's structure and ground state.", "In our tests on oxides of divalent Mn or Ni, the gap in r²SCAN with a U was mostly too narrow, by up to 1.8 eV.", "With spin–orbit coupling a gap in r²SCAN+U+rVV10 is usually too narrow, so it needn't be nearer the real one than the gap without.", "r²SCAN+U+rVV10 can choose the wrong magnetic order, or give one to a crystal that really has none."], "caution": "Some of these results are doubtful; see the notes after them.", "structure": {"cell": {"a": 5.752, "b": 9.037, "c": 10.891, "alpha": 92.43, "beta": 92.36, "gamma": 97.21}, "sites": [["K", "1a", -0.0027, 0.0049, -0.003], ["Mn", "1a", 0.6181, 0.0968, 0.7326], ["H", "1a", 0.0656, 0.0039, 0.6996], ["H", "1a", 0.0844, 0.6407, 0.9173], ["H", "1a", 0.1377, 0.6528, 0.7157], ["H", "1a", 0.1423, 0.0216, 0.2883], ["H", "1a", 0.1585, 0.2713, 0.3025], ["H", "1a", 0.2701, 0.3443, 0.0066], ["H", "1a", 0.3975, 0.3648, 0.8149], ["H", "1a", 0.4405, 0.4218, 0.1883], ["H", "1a", 0.4835, 0.9571, 0.9577], ["H", "1a", 0.5043, -0.0106, 0.3936], ["H", "1a", 0.523, 0.3284, 0.4207], ["H", "1a", 0.463, 0.1324, 0.9658], ["H", "1a", 0.7054, 0.4957, 0.9132], ["H", "1a", 0.8357, 0.0858, 0.5025], ["H", "1a", 0.8011, 0.491, 0.6389], ["H", "1a", 0.9078, 0.7943, 0.5909], ["C", "1a", 0.2671, 0.0739, 0.5169], ["C", "1a", 0.303, 0.2167, 0.2678], ["C", "1a", 0.4292, 0.3013, 0.1663], ["C", "1a", 0.4975, 0.0923, 0.4499], ["C", "1a", 0.5049, 0.223, 0.3657], ["C", "1a", 0.6127, 0.7616, 0.7022], ["C", "1a", 0.6755, 0.2579, 0.1806], ["C", "1a", 0.738, 0.4366, 0.8268], ["C", "1a", 0.7788, 0.5484, 0.7274], ["C", "1a", 0.8719, 0.8036, 0.6893], ["C", "1a", 0.9555, 0.3576, 0.8464], ["C", "1a", 0.9758, 0.6788, 0.7549], ["O", "1a", 0.0091, 0.7207, 0.8812], ["O", "1a", 0.0809, 0.0391, 0.4531], ["O", "1a", 0.1417, 0.4362, 0.8874], ["O", "1a", 0.2263, 0.0696, 0.2213], ["O", "1a", 0.2799, 0.0951, 0.6325], ["O", "1a", 0.3373, 0.2629, 0.0467], ["O", "1a", 0.4676, 0.8482, 0.7046], ["O", "1a", 0.484, 0.0465, 0.9104], ["O", "1a", 0.5437, 0.3293, 0.7896], ["O", "1a", 0.5605, 0.6168, 0.7147], ["O", "1a", 0.6896, 0.1159, 0.5377], ["O", "1a", 0.7177, 0.2216, 0.2966], ["O", "1a", 0.8155, 0.2512, 0.1017], ["O", "1a", 0.9282, 0.9493, 0.7392], ["O", "1a", 0.9373, 0.2208, 0.8185], ["I", "1a", 0.2183, 0.5984, 0.4385], ["I", "1a", 0.498, 0.7347, 0.0816], ["I", "1a", 0.8716, 0.6737, 0.2626]], "relaxed_in": "r²SCAN+U+rVV10 (U = 1.7 eV on Mn)", "starting_structure": "a measured one from the Crystallography Open Database", "slab": {"atoms": 144, "thickness_A": 21.2, "surface_cell": {"a": 5.75, "b": 13.85, "gamma": 83.4}}}, "values": {"mean_surface_energy_J_per_m2": null, "ionisation_energy_eV": null, "electron_affinity_eV": null}, "ground_state": {"method": "r²SCAN+U+rVV10", "program": "dft", "energy_above_hull_meV_per_atom": 160, "magnetic_order": "ferromagnetic", "kind_of_order_is_decided_in_this_method": false}, "notes_on_the_results": {"notes": ["As cut, the slab has an electric field inside, from a polar cut or from charge that passes between its sides, and it wasn't relaxed. Another termination of this face needn't have one. Such a field tilts a slab's levels, and makes its energy depend on its thickness. So its figures are unreliable, and none is given as a value.", "The cut breaks 2.5 Mn–O (2.31 to 2.36 Å) and 1.3 K–O (2.85 Å) bonds per nm², besides 2.5 K–O (2.98 to 3.14 Å) and 1.3 H–I (2.48 Å) contacts and 3.8 H···O (1.61 to 1.76 Å) hydrogen bonds, for the two new faces together.", "The remaining notes are on the crystal's structure and ground state.", "The magnetic order is undecided, since the lowest states are too close to rank with confidence."], "on_the_method": {"known_error": "None applies, since it gives no value."}}, "run_times": {"this_property": ["The learned potential PET-OMat, first guess at the structure, which DFT may not use (48 atoms): 45 s on 4 vCPUs (Intel Xeon).", "The learned potential PET-OMat, screening and relaxations of candidate slabs, 8 runs: from 14 s (at most 96 atoms) to 15 min (at most 200 atoms, 7 faces) on 16 vCPUs, summing to 55 min.", "r²SCAN+U+rVV10 single point, 19 runs (spin-polarised): from 24 s (48 atoms, 24 k-points) to 34 min (144 atoms, 50 k-points, cell with vacuum) on 16 vCPUs, summing to 2.2 h.", "r²SCAN+U+rVV10 single point with band energies (48 atoms, 12 k-points, bands at 1 k-point, spin-polarised): 20 s on 16 vCPUs (Intel Xeon).", "HSE06 single point with band energies (48 atoms, 12 k-points, bands at 3 k-points, spin-polarised): 2.3 min on 32 vCPUs (Intel Xeon).", "Together these used 52 vCPU-hours.", "These runs were for 8 cuts of its faces together."]}}